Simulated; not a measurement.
{"formula": "NaCuSe", "space_group": "P4/nmm", "property": "lattice thermal conductivity", "of": {"temperature_K": 300}, "method": {"name": "the phonons' Boltzmann equation with three-phonon, four-phonon and isotope scattering, and wave-like tunnelling between branches, on forces from r²SCAN", "program": "The DFT code, phono3py 4.13 and FourPhonon 1.3, with our own scripts for the force constants", "known_error": "In our tests near 300 K, some in PBEsol, crystals that were too anharmonic for this method or had imaginary modes came out at 0.3 to 4 times the measured value."}, "notes": ["Wavevectors q are in the reciprocal axes of the conventional cell.", "The remaining notes are on the crystal's structure and ground state.", "A real form can lie above another if it is made at high pressure or temperature. DFT can also misrank two forms, as r²SCAN puts rutile above anatase, and hcp Co above bcc.", "r²SCAN puts Cu's and Ag's filled d levels too high, so such a compound's gap is typically 0.6 to 1.1 eV too narrow, and can close."], "caution": "Some of these results are doubtful; see the notes after them.", "structure": {"origin_choice": 2, "cell": {"a": 4.053, "c": 6.826}, "sites": [["Na", "2c", 0.25, 0.25, 0.338], ["Cu", "2a", 0.75, 0.25, 0], ["Se", "2c", 0.25, 0.25, 0.7772]], "relaxed_in": "r²SCAN", "starting_structure": "a measured one from the Crystallography Open Database"}, "values": {"conductivity_W_per_m_K": null}, "ground_state": {"method": "r²SCAN", "program": "dft", "energy_above_hull_meV_per_atom": 41, "magnetic_order": "none"}, "notes_on_the_results": {"notes": ["The conductivity isn't settled, since at 300 K the calculated widths of its phonons are on average 46.0% of their frequencies, counting none as over 100%, and we trust this perturbation theory only up to 8%. Without four-phonon scattering, whose calculated rates are unsure once they are so high, the mean width would be 30.3%. The fitted force constants give no imaginary phonon.", "The solution itself came to 0.32 W/(m K), as a mean over directions. That and the figures below may be far off, and count as no values. In our tests, crystals that were too anharmonic mostly came out at 0.4 to 0.9 times their measured conductivities, but CuI at 4 times. The force constants were fitted to the forces in 108 randomly displaced supercells, with Born charges found by perturbation theory with r²SCAN.", "By direction, the solution came to 0.33 W/(m K) in the plane of a and b, and 0.29 along c.", "The heat capacity is 2.14 MJ/(m³ K). In displacements as large as classical thermal motion's, the cubic forces are 29% of the harmonic ones. The strongest bonds set that figure, which says little of a loosely held atom. Over all the modes, most of which carry little heat, the phonons' widths are on average 46.0% of their frequencies, and would be 30.3% without four-phonon scattering. Four-phonon collisions make 44% of the scattering of those that carry the heat.", "Half of the heat is carried by phonons below 74 cm⁻¹, and nine tenths below 183, in a spectrum that reaches 211. Half is carried by free paths of over 0.25 nm, in modes that hold 3.7% of the heat capacity. Half is carried by phonons that are faster than 1.5 km/s, and half by those that live longer than 0.22 ps. These medians follow whichever modes still carry the heat, so more scattering can raise them.", "By frequency, in steps of 20 cm⁻¹ from zero, the shares of the heat are 24, 15, 6, 6, 2, 5, 9, 10, 11 and 8%, with 3% above 200. By branch, counted from the lowest at each wavevector, the first 6 carry 11, 28, 5, 1, 7 and 2%, and the other 12 together 46%.", "These are the 8 modes with the largest shares of the heat on this mesh of 2,025 wavevectors, each with its number of equivalent wavevectors, its frequency, speed and lifetime, and their joint share: branch 2 at q = (1/15, 0, 0), ×4, 12 cm⁻¹, 2.2 km/s, 13 ps, 8.0%; branch 2 at q = (1/15, 0, 1/9), ×8, 17 cm⁻¹, 2.1 km/s, 6.2 ps, 6.3%; branch 2 at q = (1/15, 1/15, 1/9), ×8, 23 cm⁻¹, 2.3 km/s, 3.2 ps, 3.6%; branch 2 at q = (0, 0, 1/9), ×2, 12 cm⁻¹, 2.0 km/s, 11 ps, 3.0%; branch 1 at q = (0, 0, 1/9), ×2, 12 cm⁻¹, 2.0 km/s, 11 ps, 3.0%; branch 2 at q = (1/15, 1/15, 0), ×4, 20 cm⁻¹, 2.5 km/s, 3.4 ps, 2.4%; branch 1 at q = (1/15, 0, 1/9), ×8, 14 cm⁻¹, 1.8 km/s, 1.9 ps, 1.4%; branch 1 at q = (1/15, 1/15, 1/9), ×8, 19 cm⁻¹, 1.8 km/s, 1.5 ps, 1.1%. The modes nearest Γ also stand for the longer waves that the mesh misses, so their shares, and those of the lowest frequencies, depend on the mesh. The four-phonon rates are sampled at random, so the lifetime and share of a mode that is scattered mostly that way can be far off.", "It would be 102% higher without four-phonon scattering, the same with one isotope of each element, and the same by relaxation times. The rise without four-phonon scattering is more than those collisions' share suggests, partly since it rests on modes with little other scattering, which are sampled coarsely. Tunnelling between modes gives 68% of it, or 0.22 W/(m K), which is left out of the shares of the heat above. Our own correction for the longest sound waves, which phono3py's mesh samples poorly, gives 4% of the conductivity. In grains of 100 nm, whose walls scatter every phonon, it is 0.31 W/(m K), or 97% as much. That includes 0.22 W/(m K) of tunnelling, which was calculated again with the walls' scattering added to the modes' widths. Of the heat in those grains, tunnelling aside, half is carried below 87 cm⁻¹ and nine tenths below 183, and the lowest three branches carry 40%. With tunnelling, the conductivity within such a grain is 0.32 W/(m K) along a, 0.32 along b and 0.29 along c. Tunnelling isn't calculated again for the mean values without four-phonon scattering and with one isotope of each element, but is held at 0.22 W/(m K).", "By the fitted force constants, the lowest optical mode at Γ is 37 cm⁻¹, moving the atoms mostly perpendicular to c, with 71% of its kinetic energy on Cu and 27% on Se; and the lowest mode of the waves that double the cell, at A, is 19 cm⁻¹, with 65% of its kinetic energy on Cu and 28% on Se. Under 40 cm⁻¹ the fit can be off by tens of cm⁻¹, and can hide a weak instability. A mode can be low because its atoms are heavy, so these shares needn't show which atom is held most loosely.", "At 300 K its phonons are strongly damped. Heat then also shifts their frequencies, which is left out, and can change the value by a third or more.", "A separate calculation of its harmonic spectrum, by frozen waves, found no imaginary mode at its own wavevectors.", "The remaining notes are on the crystal's structure and ground state.", "Another structure of this formula, one built by analogy with a form of KCuSe, in space group P6_3/mmc, lies 16 meV per atom below the crystal."]}, "run_times": {"this_property": ["Drawing of randomly displaced supercells: 1 s on 4 vCPUs (AMD EPYC).", "r²SCAN single point, 110 runs: from 10 s (18 atoms, 12 k-points) to 34 s (30 atoms, 16 k-points) on 4 vCPUs (AMD EPYC), summing to 37 min.", "r²SCAN single point, 2 runs (30 atoms, 3×3×3 k-mesh): 17 to 21 s each on 16 vCPUs.", "r²SCAN DFPT permittivity and Born charges with their ground state (6 atoms, 384 k-points, further k-points of its own for the field's response): 24 s on 16 vCPUs (Intel Xeon).", "phono3py and FourPhonon, phonon Boltzmann transport with three-phonon scattering and randomly sampled four-phonon processes, after a fit of force constants to given forces (6 atoms, 2,025 three-phonon q-points): 2.8 min on 16 vCPUs (AMD EPYC).", "Together these used 3.5 vCPU-hours."]}}